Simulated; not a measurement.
{"formula": "BaSi2", "space_group": "P4_332", "property": "orbital make-up of the electronic states", "method": {"name": "r²SCAN, with Löwdin's projections of the states", "program": "our DFT code", "known_error": "In our tests on 61 crystals, our DFT code and VASP agreed within 0.05 eV on a centre and 1 point on a share nine times in ten, but another choice of orbitals often changes a share by 10 to 60% of itself, and typically moves a centre by 0.1 eV, or by 0.3 for an early metal's d and 0.7 for a metal's p."}, "notes": ["Our DFT code projects the states on free atoms' orbitals, made orthogonal by Löwdin's method, and our own script averages over energy, so counts and shares are approximate.", "A shell's centre is the mean energy of the middle 80% of its filled states, over all its element's atoms, and its marks are the means around their 10% and 90% points. Its count includes its share of the bonds, so a formally empty shell has one too.", "Energies are from the valence-band top, and states are counted down to −17 eV. A shell may have gaps between its marks, so its centre is a mean and needn't be a level. Weight in a distant band can pull a mark far out, and the centre too.", "The shares of the highest filled and the lowest empty state are means over any states that are degenerate with them. Those within 0.3 eV can differ, since a flatter band nearby can outweigh that state.", "The rest of the states lies in shells that aren't named, such as most elements' outer s, or in no orbital, as between the atoms. Most metals' empty p shells aren't projected on, so their neighbours' counts and shares take in part of that weight.", "The empty d shell of Ba is projected on for the shares, and not for the counts.", "The d shell of Ba is wide enough to take in part of the neighbours' states, so its weight in the filled states can be too high.", "These states are calculated without spin–orbit coupling, which would split Ba 5p.", "The remaining notes are on the crystal's structure and ground state.", "A real form can lie above another if it is made at high pressure or temperature. DFT can also misrank two forms, as r²SCAN puts rutile above anatase, and hcp Co above bcc."], "caution": "The crystal's structure or ground state is in some doubt; see the notes after the results.", "structure": {"cell": {"a": 6.74}, "sites": [["Ba", "4a", 0.125, 0.125, 0.125], ["Si", "8c", 0.4178, 0.4178, 0.4178]], "relaxed_in": "r²SCAN", "starting_structure": "a calculated one from the Materials Project"}, "values": {"filled_shells": {"Ba 5p": {"electrons_per_atom": 6.0, "centre_eV": -14.0, "lower_mark_eV": -14.4, "upper_mark_eV": -13.1}, "Si 3p": {"electrons_per_atom": 3.3, "centre_eV": -3.34, "lower_mark_eV": -8.4, "upper_mark_eV": -1.1}}, "shares_within_0.3_eV_of_the_valence_band_top_percent": {"Si 3p": 72, "Ba 5d": 9, "the rest": 19}, "shares_within_0.3_eV_of_the_conduction_band_bottom_percent": {"Ba 5d": 38, "Si 3p": 34, "the rest": 27}, "shares_of_the_highest_filled_state_percent": {"Si 3p": 79, "Ba 5d": 4, "the rest": 17}, "shares_of_the_lowest_empty_state_percent": {"Ba 5d": 37, "Si 3p": 28, "the rest": 35}}, "ground_state": {"method": "r²SCAN", "program": "our DFT code", "energy_above_hull_meV_per_atom": 21, "magnetic_order": "none"}, "repeats": [{"of": "the analysis of the shells", "report": ["Our own script projected VASP's r²SCAN states of our DFT code's structure on free atoms' orbitals, made orthogonal by Löwdin's method, so counts and shares are approximate.", "Filled states per atom, of the shells that this analysis covers, with their centre, and in brackets their mean energies around the 10% and the 90% mark: Ba 5p, 6.0 electrons at −13.99 eV (−14.36 to −13.08); Si 3p, 3.3 electrons at −3.34 eV (−8.38 to −1.07).", "Energies are from the valence-band top, and states are counted down to −17 eV. A shell may have gaps between its marks, and a little weight in a distant band can pull either one far out.", "The highest energy at which Ba 5p holds most of the states is −13.65 eV, and the next band begins 2.30 eV above that."]}, {"of": "the analysis of the band edges", "report": ["Our own script projected VASP's r²SCAN states of our DFT code's structure on free atoms' orbitals, made orthogonal by Löwdin's method, so counts and shares are approximate.", "States within 0.3 eV of the valence-band top: 72% Si 3p, 9% Ba 5d and 19% in other orbitals. The highest filled state itself is 79% Si 3p, 4% Ba 5d and 17% in other orbitals. The d shell of Ba is wide enough to take in part of its neighbours' states, so its share can be too high.", "States within 0.3 eV of the conduction-band bottom: 38% Ba 5d, 34% Si 3p and 27% in other orbitals. The lowest empty state itself is 37% Ba 5d, 28% Si 3p and 35% in other orbitals.", "The analysis covers only Ba 5d and Si 3p, so any other shell, such as the s of Ba, counts among the other orbitals, however large its part."]}], "notes_on_the_results": {"notes": ["The highest energy at which Ba 5p holds most of the states is −13.69 eV, and the next band begins 2.35 eV above that.", "The remaining notes are on the crystal's structure and ground state.", "The crystal lies 21 meV per atom above another structure of this formula, one from the Materials Project in space group Pnma.", "In r²SCAN, a gap as narrow as this crystal's is often half the real one, or less."]}, "run_times": {"this_property": ["Our DFT code, r²SCAN single point with density of states, 2 runs (12 atoms, 5×5×5 k-mesh, 9×9×9 k-mesh for the density of states): 10 s each on 16 vCPUs (AMD EPYC).", "Of these, the runs added for the analysis of the shells (methods run: r²SCAN) used 2.7 vCPU-minutes.", "Of these, the runs added for the analysis of the band edges (methods run: r²SCAN) used 2.7 vCPU-minutes.", "A calculation may also rest on runs that weren't added for it."]}}